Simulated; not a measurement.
{"formula": "Cs3Cd2GeBr9", "space_group": "P-3m1", "property": "effective masses", "method": {"name": "r²SCAN+rVV10 without spin–orbit coupling or phonons, as the bare bands' conductivity masses, averaged over each edge's carriers at 300 K", "program": "The DFT code and BoltzTraP2 26.3.1", "known_error": "In our tests against HSE06 with spin–orbit coupling, r²SCAN's mean masses were 8% off for the electrons of 12 semiconductors and 13% off for the holes of nine, which were mostly too light."}, "notes": ["A carrier's mass is the harmonic mean over directions.", "The distance to the next band is the least at one k-point, among the states within 0.1 eV of the edge.", "The remaining notes are on the crystal's structure and ground state.", "The gap of a halide in r²SCAN+rVV10 is typically 25 to 35% too narrow, by our tests."], "values": {"electron_mass_mₑ": 0.25, "electron_masses_by_direction_mₑ": {"in the ab plane": 0.26, "along c": 0.24}, "electron_density_of_states_mass_mₑ": 0.25, "effective_density_of_conduction_states_at_300_K_per_cm3": 3.1e+18, "conduction_bottom_at": "A", "distance_to_the_next_conduction_band_eV": 2.03, "hole_mass_mₑ": 0.65, "hole_masses_by_direction_mₑ": {"in the ab plane": 0.61, "along c": 0.75}, "hole_density_of_states_mass_mₑ": 1.0, "effective_density_of_valence_states_at_300_K_per_cm3": 2.6e+19, "valence_top_at": "H", "distance_to_the_next_valence_band_eV": 1.15}, "structure": {"cell": {"a": 7.774, "c": 9.519}, "sites": [["Cs", "1a", 0, 0, 0], ["Cs", "2d", "1/3", "2/3", 0.3332], ["Cd", "2d", "1/3", "2/3", 0.8332], ["Ge", "1b", 0, 0, 0.5], ["Br", "3e", 0.5, 0, 0], ["Br", "6i", 0.1667, 0.8333, 0.6664]], "relaxed_in": "r²SCAN+rVV10", "starting_structure": "a calculated one from the Alexandria database"}, "ground_state": {"method": "r²SCAN+rVV10", "program": "dft", "energy_above_hull_meV_per_atom": 16, "magnetic_order": "none"}, "run_times": {"this_property": ["r²SCAN+rVV10 single point with band energies, 5 runs (15 atoms, 18 k-points): from 5 s (bands at 20 k-points) to 47 s (bands at 320 k-points) on 16 vCPUs, summing to 2.0 min.", "r²SCAN+rVV10 single point with band energies (15 atoms, 18 k-points, bands at 3 k-points): 17 s on 4 vCPUs (Intel Xeon).", "BoltzTraP2, band interpolation and Boltzmann transport (15 atoms, 2 bands, 203 irreducible k-points): 11 s on 4 vCPUs (AMD EPYC).", "Together these used 34 vCPU-minutes."]}}